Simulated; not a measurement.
{"material": "amorphous Ge₄₂Se₅₈", "nominal_atomic_percent": {"Ge": 42.0, "Se": 58.0}, "how_its_cells_were_made": "A learned potential (a NEP) cooled 6 melts of about 100 atoms (starting temperature 1200 K) at 0.7 K/ps, under 0.3 GPa, and another, PET-MAD, annealed them. VASP, in r²SCAN+rVV10 without spin, then relaxed each glass's atoms and volume at 0 K. The melts were cooled under a load, which was chosen to bring six trial glasses near their measured densities. So fast a quench leaves more disorder than a real glass has, and the composition may really crystallise or unmix.", "cells": 6, "density": {"method": "The volume that VASP's r²SCAN+rVV10 gave after the learned potential's quench.", "known_error": "It was about 4% under the measured density in 32 chalcogenide glasses and films.", "g_per_cm3": 4.53}, "thermal_conductivity": {"method": "Calculated by the harmonic theory of Allen and Feldman, in r²SCAN+rVV10 without spin, by our plane-wave PAW DFT code. That relaxed each cell's atoms again at its volume, to 0.003 eV/Å, and found its force constants by perturbation theory, at 300 eV and Γ. They were interpolated to 4×4×4 wavevectors, with the long-ranged forces of the Born charges. A mode's diffusivity sums its couplings to the others by the heat flux, and we gave that sum's delta function a Gaussian's standard deviation of 0.4 to 0.43 meV, which is four spacings of the lower half of the modes. The modes have Bose–Einstein statistics, and the structure is frozen at every temperature. Anharmonicity, the long free paths of sound waves, any electrons' heat and a film's interfaces are left out.", "known_error": "It usually reads low, and it failed its check on changes. For about 35 chalcogenide glasses and films at room temperature, it gave a median of about 0.75 of the measured value, and 0.6 to 1.15 for eight in ten. Most bulk selenides read about 0.7, as did Ge₂Sb₂Te₅, the best-measured film, while one laboratory's films and two Te-rich glasses mostly read high. It followed the changes among bulk Ge–Ga–Se glasses, but among like tellurides it did worse than assuming none. Other temperatures are unchecked, and many such glasses soften or crystallise below 600 K.", "numerical_tests": "In tests on about ten chalcogenide cells, another k-point moved the value at 300 K by up to 4%, and the recommended 500 eV by about 1% at most. Leaving out the Born charges' forces lowered it by 2 to 6%. VASP's force constants, with our own sum, gave 7% more in one cell. Twice the atoms moved GeSe₂'s by −1 ± 3%.", "cautions": ["Some of these results are doubtful; see the notes after them."], "at_300_k_w_per_m_k": 0.175, "its_standard_error_over_the_cells": 0.003, "by_cell_at_300_k_w_per_m_k": {"1": 0.171, "2": 0.17, "3": 0.181, "4": 0.165, "5": 0.183, "6": 0.183}, "thermal_diffusivity_at_300_k_mm2_per_s": 0.125, "by_temperature_w_per_m_k": {"100 K": 0.155, "150 K": 0.167, "200 K": 0.171, "250 K": 0.174, "300 K": 0.175, "400 K": 0.177, "500 K": 0.178, "600 K": 0.178}, "notes_on_the_results": {"cautions": ["In cell 1, some interpolated modes away from Γ are imaginary, and are left out."]}}, "minimum_thermal_conductivity": {"method": "Cahill and Pohl's formula, for comparison, with the speeds of sound from Voigt's averages of VASP's r²SCAN+rVV10 elastic constants. For those a learned potential proposed how the ions follow a strain.", "known_error": "It reads high. For about 35 chalcogenides, the value at 300 K was a median 1.3 times the measured one, and 1.1 to 2.1 for eight in ten. Such cells' Young's moduli average about 14% under the measured ones, so the speeds are probably a little low.", "longitudinal_and_transverse_speeds_km_per_s": [2.51, 1.39], "at_300_k_w_per_m_k": 0.31, "at_high_temperature_w_per_m_k": 0.32}, "thermodynamics": {"method": "Our harmonic sums over the same r²SCAN+rVV10 modes of our DFT code, at constant volume.", "known_error": "They weren't checked against measurements. They leave out anharmonicity, expansion, the glass transition and the configurational entropy.", "heat_capacity_j_per_g_k": {"100 K": 0.225, "150 K": 0.27, "200 K": 0.292, "250 K": 0.303, "300 K": 0.31, "400 K": 0.317, "500 K": 0.32, "600 K": 0.322}, "vibrational_entropy_at_300_k_j_per_k_and_mole_of_atoms": 40.0, "zero_point_energy_mev_per_atom": 27.1}, "vibrations": {"method": "Our sums over the same harmonic r²SCAN+rVV10 modes and Allen–Feldman diffusivities of our DFT code, with the cells pooled. A participation ratio is 1 where all atoms share a mode's energy equally.", "known_error": "They weren't checked against measurements. In four cells of various glasses, VASP's wavenumbers agreed within about 5 cm⁻¹ (root mean square). So small a cell describes the lowest band poorly, and overstates a localised mode's participation ratio.", "columns": ["per cent of the modes", "their mean diffusivity in mm²/s", "per cent of the conductivity at 300 K", "their mean participation ratio at Γ", "per cent of the infrared intensity at Γ, by the Born charges of every cell"], "by_wavenumber_per_cm": {"0 to 20": [1.7, 0.58, 8.1, 0.29, 0.1], "20 to 40": [6.8, 0.343, 19.8, 0.48, 0.9], "40 to 60": [9.7, 0.239, 19.5, 0.47, 1.8], "60 to 80": [10.8, 0.18, 16.3, 0.47, 2.9], "80 to 100": [11.0, 0.143, 13.0, 0.47, 4.2], "100 to 120": [8.4, 0.109, 7.5, 0.43, 4.3], "120 to 140": [5.7, 0.072, 3.3, 0.31, 4.2], "140 to 160": [4.0, 0.043, 1.4, 0.16, 7.4], "160 to 180": [4.5, 0.037, 1.3, 0.15, 9.0], "180 to 200": [7.0, 0.043, 2.4, 0.2, 11.4], "200 to 220": [6.4, 0.038, 1.9, 0.19, 9.6], "220 to 240": [4.8, 0.033, 1.2, 0.14, 11.2], "240 to 260": [4.9, 0.036, 1.3, 0.15, 10.8], "260 to 280": [4.8, 0.033, 1.2, 0.15, 8.5], "280 to 300": [5.7, 0.027, 1.1, 0.12, 7.8], "300 to 320": [3.5, 0.023, 0.6, 0.1, 5.4], "320 to 340": [0.2, 0.007, 0.0, 0.04, 0.4]}}, "dielectric_response": {"method": "Perturbation theory in r²SCAN+rVV10 by our DFT code, on one shifted k-point, with the ions' part from the harmonic modes at Γ. One soft mode can dominate that part in a cell, so these are medians over every cell.", "known_error": "These weren't checked against measurements, and defect levels in a quenched cell's gap can inflate them. In 99 chalcogenide cells the electronic constant was a median 6% above that of a method in VASP, and the static one 9%. In cells 4, 5 and 6, the program warned that the k-points may be too few for this response.", "electronic_dielectric_constant": 8.51, "static_dielectric_constant": 16.4, "mean_born_charges_e": {"Ge": 2.26, "Se": -1.64}}, "run_times": ["r²SCAN+rVV10 relaxation, perturbation theory with a field and Allen–Feldman sums in our DFT code, 6 runs (100 atoms): 820 to 1,198 s each on 16 vCPUs (AMD EPYC)."]}